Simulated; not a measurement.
{"formula": "Cs2Bi2ZnSe5", "space_group": "Pnma", "property": "orbital make-up of the electronic states", "method": {"name": "r²SCAN+rVV10, with Löwdin's projections of the states", "program": "our DFT code", "known_error": "In our tests on 61 crystals, our DFT code and VASP agreed within 0.05 eV on a centre and 1 point on a share nine times in ten, but another choice of orbitals often changes a share by 10 to 60% of itself, and typically moves a centre by 0.1 eV, or by 0.3 for an early metal's d and 0.7 for a metal's p."}, "notes": ["Our DFT code projects the states on free atoms' orbitals, made orthogonal by Löwdin's method, and our own script averages over energy, so counts and shares are approximate.", "A shell's centre is the mean energy of the middle 80% of its filled states, over all its element's atoms, and its marks are the means around their 10% and 90% points. Its count includes its share of the bonds, so a formally empty shell has one too.", "In our tests against measurement (in arXiv:1505.05245 and arXiv:2007.11150), r²SCAN put the d states of Zn and Cd 1.6 to 3.2 eV too high.", "Energies are from the valence-band top, and states are counted down to −17 eV. A shell may have gaps between its marks, so its centre is a mean and needn't be a level. Weight in a distant band can pull a mark far out, and the centre too.", "The shares of the highest filled and the lowest empty state are means over any states that are degenerate with them. Those within 0.3 eV can differ, since a flatter band nearby can outweigh that state.", "The rest of the states lies in shells that aren't named, such as most elements' outer s, or in no orbital, as between the atoms. Most metals' empty p shells aren't projected on, so their neighbours' counts and shares take in part of that weight.", "The empty d shell of Cs isn't projected on, so the other atoms' shares take in part of that weight.", "These states are calculated without spin–orbit coupling, which would split Bi 6p, Cs 5p and Se 4p.", "The remaining notes are on the crystal's structure and ground state.", "Without spin–orbit coupling, the gap in r²SCAN+rVV10 of a compound of Pb, Bi or Po can be far wider than the real one, as it is in PbTe and Bi₂Te₃.", "With spin–orbit coupling a gap in r²SCAN+rVV10 is usually too narrow, so it needn't be nearer the real one than the gap without."], "caution": "The crystal's structure or ground state is in some doubt; see the notes after the results.", "structure": {"cell": {"a": 16.406, "b": 4.238, "c": 18.749}, "sites": [["Cs", "4c", 0.0049, 0.25, 0.1233], ["Cs", "4c", 0.46, 0.25, 0.8821], ["Bi", "4c", 0.253, 0.25, 0.5174], ["Bi", "4c", 0.2922, 0.25, 0.1985], ["Zn", "4c", 0.2034, 0.25, 0.8562], ["Se", "4c", 0.1041, 0.25, 0.7564], ["Se", "4c", 0.1362, 0.25, 0.9732], ["Se", "4c", 0.2134, 0.25, 0.3453], ["Se", "4c", 0.3214, 0.25, 0.6524], ["Se", "4c", 0.3674, 0.25, 0.0601]], "relaxed_in": "r²SCAN+rVV10", "starting_structure": "a measured one from the Crystallography Open Database"}, "values": {"filled_shells": {"Cs 5p": {"electrons_per_atom": 6.0, "centre_eV": -8.14, "lower_mark_eV": -8.5, "upper_mark_eV": -7.8}, "Bi 6s": {"electrons_per_atom": 2.0, "centre_eV": -9.88, "lower_mark_eV": -13.2, "upper_mark_eV": -3.2}, "Bi 6p": {"electrons_per_atom": 2.3, "centre_eV": null, "lower_mark_eV": null, "upper_mark_eV": -1.8}, "Zn 3d": {"electrons_per_atom": 10.0, "centre_eV": -6.19, "lower_mark_eV": -6.3, "upper_mark_eV": -6.0}, "Se 4p": {"electrons_per_atom": 4.9, "centre_eV": -1.72, "lower_mark_eV": -4.3, "upper_mark_eV": -0.5}}, "shares_within_0.3_eV_of_the_valence_band_top_percent": {"Se 4p": 84, "Bi 6s": 11, "Bi 6p": 1, "Zn 3d": 1, "the rest": 3}, "shares_within_0.3_eV_of_the_conduction_band_bottom_percent": {"Bi 6p": 61, "Se 4p": 17, "Bi 6s": 1, "the rest": 21}, "shares_of_the_highest_filled_state_percent": {"Se 4p": 85, "Bi 6s": 12, "Bi 6p": 1, "Zn 3d": 1, "the rest": 2}, "shares_of_the_lowest_empty_state_percent": {"Bi 6p": 60, "Se 4p": 14, "Bi 6s": 1, "the rest": 25}}, "ground_state": {"method": "r²SCAN+rVV10", "program": "our DFT code", "energy_above_hull_meV_per_atom": 0, "magnetic_order": "none"}, "notes_on_the_results": {"notes": ["Part of Bi 6p lies far down, among the s bands, which pull its lower mark down to −10.6 eV, and can pull its centre too, which comes out at −3.59 eV, so neither is given as a value.", "The highest energy at which Cs 5p holds most of the states is −7.72 eV, and the next band begins 1.35 eV above that.", "The remaining notes are on the crystal's structure and ground state.", "The ground state's band edges weren't searched for again with spin–orbit coupling, so its gap with that may be too wide."]}, "run_times": {"this_property": ["Our DFT code, r²SCAN+rVV10 single point with density of states (40 atoms, 54 k-points, 156-point k-mesh for the density of states): 9.1 min on 16 vCPUs (Intel Xeon)."]}}